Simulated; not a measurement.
{"formula": "YNiSb", "space_group": "F-43m", "property": "Seebeck coefficient against doping and temperature", "of": {"carriers": "electrons"}, "method": {"name": "Boltzmann equation at a constant relaxation time, on r²SCAN's bands with spin–orbit coupling", "program": "The DFT code and BoltzTraP2 26.3.1", "known_error": "In our tests on 18 doped crystals with gaps under 1 eV in r²SCAN, it missed 76 measured coefficients by 24 μV/K in the median, and nine in ten by under 100."}, "notes": ["BoltzTraP2 interpolated the bands from 184 k-points that symmetry leaves distinct, and misses further points near the edges by about 1 meV.", "In an intermetallic compound of a transition metal, HSE06 can make the gap far too wide.", "The undoped values hang on the gap, and the coefficient above all on the assumption that electrons and holes have the same relaxation time. At 300 K they hold only for a perfect crystal, since a real one's defects can outnumber so few carriers.", "Each mass is that of one parabolic band with as many electrons and the same conductivity or Seebeck coefficient. Those are of the electrons alone, and count the undoped crystal's own among them.", "While one sign of carrier conducts, the coefficient depends on how the relaxation time changes with energy, and not on its length. The second set of values has scattering in proportion to the density of states, which in doped crystals missed measurements by more, nearly always falling short, and sometimes had the wrong sign.", "Doping only moves the Fermi level in the static crystal's bands, which is crude at 10²¹ per cm³. Phonon drag and polarons are left out, and whether the crystal can be so doped or so heated isn't calculated."], "caution": "Some of these results are doubtful; see the notes after them.", "structure": {"cell": {"a": 6.33}, "sites": [["Y", "4a", 0, 0, 0], ["Ni", "4c", 0.25, 0.25, 0.25], ["Sb", "4b", 0.5, 0.5, 0.5]], "relaxed_in": "r²SCAN", "starting_structure": "a measured one from the Crystallography Open Database"}, "values": {"net_doping_per_cm3": [1e+18, 1e+19, 1e+20, 1e+21], "seebeck_coefficient_microvolt_per_K": {"300 K": [-611, -417, -222, -63], "600 K": [-6, -343, -294, -113], "900 K": [13, -58, -292, -150]}, "seebeck_coefficient_with_scattering_by_density_of_states_microvolt_per_K": {"300 K": [-559, -390, -198, -51], "600 K": [253, -49, -262, -94], "900 K": [167, 136, -178, -126]}, "conductivity_over_relaxation_time_1e18_per_ohm_m_s": {"300 K": [0.04, 0.4, 4.1, 43], "600 K": [0.37, 0.54, 4.2, 43], "900 K": [2.1, 2.1, 4.7, 43]}, "undoped_seebeck_coefficient_microvolt_per_K": {"300 K": 155, "600 K": 54, "900 K": 21}, "undoped_seebeck_coefficient_with_scattering_by_density_of_states_microvolt_per_K": {"300 K": 552, "600 K": 270, "900 K": 169}, "undoped_conductivity_over_relaxation_time_1e18_per_ohm_m_s": {"300 K": 0.0042, "600 K": 0.38, "900 K": 2.1}, "undoped_carriers_of_each_sign_per_cm3": {"300 K": 3.6e+16, "600 K": 3.4e+18, "900 K": 2.1e+19}, "fermi_level_above_the_conduction_band_bottom_eV": {"300 K": [-0.12, -0.06, 0.0, 0.15], "600 K": [-0.22, -0.17, -0.05, 0.14], "900 K": [-0.24, -0.23, -0.11, 0.12]}, "conductivity_mass_in_electron_masses": {"300 K": [0.7, 0.7, 0.69, 0.65], "600 K": [0.67, 0.67, 0.67, 0.65], "900 K": [0.66, 0.66, 0.66, 0.65]}, "seebeck_mass_in_electron_masses": {"300 K": [2.6, 2.6, 2.5, 2.2], "600 K": [2.3, 2.3, 2.3, 2.1], "900 K": [2.2, 2.2, 2.2, 2.0]}, "highest_power_factor_over_relaxation_time_1e10_W_per_m_K2_s": {"300 K": 23, "600 K": 58, "900 K": 97}, "doping_at_that_power_factor_per_cm3": {"300 K": 3e+20, "600 K": 6e+20, "900 K": 1e+21}, "seebeck_coefficient_at_that_power_factor_microvolt_per_K": {"300 K": -146, "600 K": -146, "900 K": -150}, "gap_of_these_bands_eV": 0.36}, "ground_state": {"method": "r²SCAN", "program": "dft", "energy_above_hull_meV_per_atom": 0, "magnetic_order": "none"}, "notes_on_the_results": {"notes": ["The undoped crystal's own electrons and holes change the coefficient by 10 μV/K or more up to 10¹⁹ per cm³ at 600 K and up to 10²⁰ at 900 K, and the second set's often at heavier doping and lower temperature too. Those values, of which some even have their sign reversed, hang on the gap, and on giving electrons and holes the same relaxation time. HSE06 gives these bands a gap of 0.39 eV.", "The bands have a gap of 0.36 eV, against a gap of 0.40 eV without spin–orbit coupling.", "Within 0.3 eV of their bottom, the conduction bands have minima at X (3 valleys). Valleys with a barrier of under 15 meV between them count as one.", "The highest power factor is sought among the dopings of 10¹⁷ to 10²¹ per cm³ that give the coefficient the carriers' own sign, and leave the Fermi level within 0.5 eV of the gap. At 900 K it is still rising at one of those limits.", "The remaining notes are on the crystal's structure and ground state.", "Without spin–orbit coupling, a narrow gap in r²SCAN of a compound of Sb, Te, Hg or Tl can be too wide as well as too narrow."]}, "run_times": {"this_property": ["r²SCAN+SOC single point with band energies, 4 runs (3 atoms, 7×7×7 k-mesh): from 10 s (bands at 6 k-points) to 19 s (bands at 91 k-points) on 4 vCPUs (AMD EPYC), summing to 61 s.", "BoltzTraP2, band interpolation and Boltzmann transport (3 atoms, 12 bands, 184 irreducible k-points): 20 s on 4 vCPUs (AMD EPYC).", "BoltzTraP2, band interpolation and search for valleys (3 atoms, 12 bands, 184 irreducible k-points): 25 s on 4 vCPUs (AMD EPYC).", "Together these used 7.1 vCPU-minutes."]}}